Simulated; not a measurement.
{"formula": "AlGeTe3", "space_group": "P-31m", "property": "dielectric response", "method": {"name": "r²SCAN perturbation theory for the field, and r²SCAN+rVV10 finite displacements for the vibrations, at 0 K", "program": "dft", "known_error": "In our tests against measurements, in r²SCAN, electronic permittivities of main-group and closed-shell compounds were typically 4% too high (65 crystals), and static ones under 20 were 4% off (85, mostly measured at room temperature)."}, "notes": ["In our tests on crystals that have gaps under 1.5 eV and no Pb or Bi, the electronic permittivity was up to 40% off.", "The indices and the reflectance, at normal incidence, hold well below the gap and above the vibrations, and the polarisability is by Clausius and Mossotti's relation. A single permittivity is a mean over directions, and the single index and the reflectance follow from the mean electronic permittivity. The principal indices are listed lowest first, and the birefringence is their spread.", "Tensors have x along a and y in the plane of a and b, and a Born tensor is that of the atom at its site's listed position, with a row for each direction of the field.", "The listed frequencies are harmonic, at Γ and transverse, with each degenerate set given once. Stability away from Γ wasn't calculated.", "The values leave out spin–orbit coupling.", "The remaining notes are on the crystal's structure and ground state.", "The gap in r²SCAN+rVV10 is typically 20 to 30% too narrow, by our tests.", "With spin–orbit coupling a gap in r²SCAN+rVV10 is usually too narrow, so it needn't be nearer the real one than the gap without."], "caution": "Some of these results are doubtful; see the notes after them.", "values": {"static_permittivity": 14.1, "electronic_permittivity": 10.5, "ionic_permittivity": 3.64, "refractive_index": 3.24, "principal_refractive_indices": [2.548, 3.532, 3.532], "birefringence": 0.984, "reflectance_below_the_gap": 0.279, "electronic_polarisability_Å3_per_formula_unit": 27.1, "static_permittivity_tensor": [[17.8, 0, 0], [0, 17.8, 0], [0, 0, 6.84]], "electronic_permittivity_tensor": [[12.5, 0, 0], [0, 12.5, 0], [0, 0, 6.49]], "born_charges_e": [{"site": "Al", "mean": 2.94, "tensor": [[3.69, 0, 0], [0, 3.69, 0], [0, 0, 1.45]]}, {"site": "Ge", "mean": 1.57, "tensor": [[2.16, 0, 0], [0, 2.16, 0], [0, 0, 0.39]]}, {"site": "Te", "mean": -1.5, "tensor": [[-1.99, 0, 0.4], [0, -1.91, 0], [-0.02, 0, -0.61]]}], "infrared_active_frequencies_cm-1": [61, 81, 100, 155, 204, 241, 293], "permittivity_that_each_adds": [0.0, 0.14, 0.01, 0.0, 3.14, 0.24, 0.11], "other_optical_frequencies_cm-1": [65, 67, 93, 104, 109, 113, 143, 204, 213, 246, 293], "highest_polar_longitudinal_frequency_cm-1": 301}, "structure": {"cell": {"a": 6.935, "c": 7.166}, "sites": [["Al", "2c", "1/3", "2/3", 0], ["Ge", "2e", 0, 0, 0.1662], ["Te", "6k", 0.3623, 0, 0.2469]], "relaxed_in": "r²SCAN+rVV10", "starting_structure": "a calculated one, made by putting other elements into a structure from the Materials Project or the Crystallography Open Database and relaxing it with the learned potential PET-OMat"}, "ground_state": {"method": "r²SCAN+rVV10", "program": "dft", "energy_above_hull_meV_per_atom": 0, "magnetic_order": "none"}, "notes_on_the_results": {"notes": ["The least direct gap is only 1.48 eV in r²SCAN+rVV10, whose gaps are usually too narrow, so the electronic permittivity and the figures that grow with it may be too large. In our tests r²SCAN's ε∞ was 7% above measurement in GaAs, but 29% in Cu₂O, whose band edge has d states.", "Of the 3.64 that the ions add to the mean permittivity, 3.14 comes from the vibration at 204 cm⁻¹ (kinetic energy 91% Al). The lowest vibration that adds 0.1 or more is at 81 cm⁻¹ (95% Te), and adds 0.14. The polar vibrations' mean frequency, weighted by what each adds and taken over inverse squares, is 187 cm⁻¹.", "The lowest optical vibration's kinetic energy is 57% Ge and 38% Te, and the highest one's 86% Al and 11% Te.", "The structure's symmetry forbids piezoelectricity."]}, "run_times": {"this_property": ["r²SCAN+rVV10 finite-difference Γ-point phonons with their ground state (10 atoms, 96 k-points): 4.0 min on 4 vCPUs (Intel Xeon Platinum 8488C).", "r²SCAN DFPT permittivity and Born charges with their ground state (10 atoms, 96 k-points, 375-point k-mesh for the density and further k-points of its own for the field's response): 4.2 min on 4 vCPUs (Intel Xeon 6975P-C).", "Together these used 33 vCPU-minutes."]}}